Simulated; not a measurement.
{"formula": "Rb2MgBr3Cl", "space_group": "Immm", "property": "effective masses", "method": {"name": "r²SCAN+rVV10 without spin–orbit coupling or phonons, as the bare bands' conductivity masses, averaged over each edge's carriers at 300 K", "program": "The DFT code and BoltzTraP2 26.3.1", "known_error": "We have no test on bands as narrow as its holes', whose masses depend strongly on the functional, and whose real carriers often hop as small polarons, while in our tests the electrons' masses of 12 semiconductors were 8% off HSE06's."}, "notes": ["A carrier's mass is the harmonic mean over directions.", "The distance to the next band is the least at one k-point, among the states within 0.1 eV of the edge.", "Coordinates of k are in the reciprocal axes of the conventional cell.", "The remaining notes are on the crystal's structure and ground state.", "The gap of a halide in r²SCAN+rVV10 is typically 25 to 35% too narrow, by our tests."], "values": {"electron_mass_mₑ": 0.37, "electron_masses_by_direction_mₑ": {"along b": 0.34, "along a": 0.38, "along c": 0.4}, "electron_density_of_states_mass_mₑ": 0.36, "effective_density_of_conduction_states_at_300_K_per_cm3": 5.5e+18, "conduction_bottom_at": "Γ", "distance_to_the_next_conduction_band_eV": 0.87, "hole_mass_mₑ": 3.9, "hole_masses_by_direction_mₑ": {"along b": 2.6, "along c": 3.1, "along a": 18}, "hole_density_of_states_mass_mₑ": 7.1, "effective_density_of_valence_states_at_300_K_per_cm3": 4.8e+20, "valence_top_at": "zone-boundary point k = (0.5, 0.5, 0)", "distance_to_the_next_valence_band_eV": 0.07}, "structure": {"cell": {"a": 4.971, "b": 5.255, "c": 16.954}, "sites": [["Rb", "4i", 0, 0, 0.3586], ["Mg", "2a", 0, 0, 0], ["Br", "2d", 0.5, 0, 0.5], ["Br", "4i", 0, 0, 0.1586], ["Cl", "2b", 0, 0.5, 0.5]], "relaxed_in": "r²SCAN+rVV10", "starting_structure": "a calculated one from the Alexandria database"}, "ground_state": {"method": "r²SCAN+rVV10", "program": "dft", "energy_above_hull_meV_per_atom": 7, "magnetic_order": "none"}, "run_times": {"this_property": ["r²SCAN+rVV10 single point with band energies, 2 runs (7 atoms, 48 k-points): 9 s (bands at 48 k-points) and 15 s (bands at 57 k-points) on 4 vCPUs (Intel Xeon).", "r²SCAN+rVV10 single point with band energies, 4 runs (7 atoms, 48 k-points): from 5 s (bands at 320 k-points) to 11 s (bands at 283 k-points) on 16 vCPUs, summing to 34 s.", "BoltzTraP2, band interpolation and Boltzmann transport (7 atoms, 5 bands, 605 irreducible k-points): 17 s on 4 vCPUs (AMD EPYC).", "Together these used 12 vCPU-minutes."]}}